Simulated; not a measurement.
{"formula": "Sr6Te5", "space_group": "C2/m", "property": "spin–orbit splittings at the band edges", "method": {"name": "r²SCAN with spin–orbit coupling", "program": "dft", "known_error": "In our tests on 11 semiconductors with no atom heavier than tellurium, r²SCAN's split-off energies were typically 5% under the measured ones (in Carrier and Wei, arXiv:cond-mat/0403409), while its gaps are usually too narrow, and its spin splittings have had only one test against measurement (Sakano et al., arXiv:1205.3005)."}, "notes": ["The bands, and so the gap, were made self-consistent with spin–orbit coupling, with no atom moved.", "The crystal has an inversion, which with time reversal keeps every level twofold, so no band's spins are split.", "Coordinates of k are in the reciprocal axes of the conventional cell."], "caution": "The crystal's structure or ground state is in some doubt; see the notes after the results.", "values": {"r²SCAN_gap_without_the_coupling_eV": 0.38, "r²SCAN_gap_with_the_coupling_eV": 0.38, "valence_top_at": "near k = (0.33, 0.04, 0.29)", "conduction_bottom_at": "zone-boundary point k = (0, 1, 0)", "valence_spin_splitting_meV": 0, "valence_spin_splitting_coefficient_α_eV_Å": 0, "conduction_spin_splitting_meV": 0, "conduction_spin_splitting_coefficient_α_eV_Å": 0}, "structure": {"cell": {"a": 8.105, "b": 14.033, "c": 8.106, "beta": 109.52}, "sites": [["Sr", "4i", 0.2561, 0, 0.7475], ["Sr", "8j", 0.2448, 0.337, 0.7457], ["Te", "2a", 0, 0, 0], ["Te", "4g", 0, 0.3309, 0], ["Te", "4h", 0, 0.1663, 0.5]], "relaxed_in": "r²SCAN+rVV10", "starting_structure": "a calculated one from the Alexandria database"}, "ground_state": {"method": "r²SCAN+rVV10", "program": "dft", "energy_above_hull_meV_per_atom": 55, "magnetic_order": "none"}, "notes_on_the_results": {"notes": ["Without the coupling, neither edge is a threefold level that lies clear of the other bands, so no split-off energy is given.", "The remaining notes are on the crystal's structure and ground state.", "In r²SCAN+rVV10, a gap as narrow as this crystal's is often half the real one, or less."]}, "run_times": {"this_property": ["r²SCAN single point, 2 runs (11 atoms): 7 s (3×3×3 k-mesh) and 17 s (96 k-points) on 4 vCPUs (AMD EPYC).", "r²SCAN single point with band energies, 2 runs (11 atoms, 63 k-points): 11 s (bands at 85 k-points) and 11 s (bands at 48 k-points) on 16 vCPUs (AMD EPYC).", "r²SCAN+SOC single point with band energies (11 atoms, 32 k-points, with a search for the band edges over many further k-points): 12 s on 16 vCPUs (AMD EPYC).", "Together these used 11 vCPU-minutes."]}}